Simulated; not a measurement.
{"formula": "TlInF2", "space_group": "P4mm", "property": "orbital make-up of the electronic states", "method": {"name": "r²SCAN+rVV10, with Löwdin's projections of the states", "program": "our DFT code", "known_error": "In our tests on 61 crystals, our DFT code and VASP agreed within 0.05 eV on a centre and 1 point on a share nine times in ten, but another choice of orbitals often changes a share by 10 to 60% of itself, and typically moves a centre by 0.1 eV, or by 0.3 for an early metal's d and 0.7 for a metal's p."}, "notes": ["Our DFT code projects the states on free atoms' orbitals, made orthogonal by Löwdin's method, and our own script averages over energy, so counts and shares are approximate.", "A shell's centre is the mean energy of the middle 80% of its filled states, over all its element's atoms, and its marks are the means around their 10% and 90% points. Its count includes its share of the bonds, so a formally empty shell has one too.", "What a shell has below the lowest energy that is counted, as in the 2s bands of N, O and F, is left out, so its count can be short.", "Energies are from the valence-band top, and states are counted down to −12 eV, or −17 for Tl 6s and In 5s. A shell may have gaps between its marks, so its centre is a mean and needn't be a level. Weight in a distant band can pull a mark far out, and the centre too.", "The shares of the highest filled and the lowest empty state are means over any states that are degenerate with them. Those within 0.3 eV can differ, since a flatter band nearby can outweigh that state.", "The rest of the states lies in shells that aren't named, such as most elements' outer s, or in no orbital, as between the atoms.", "These states are calculated without spin–orbit coupling, which would split In 5p and Tl 6p, and could mix or swap the make-up of the band edges.", "The remaining notes are on the crystal's structure and ground state.", "Without spin–orbit coupling, the gap in r²SCAN+rVV10 of a halide of Tl or Pb is typically about 10% too narrow.", "With spin–orbit coupling a gap in r²SCAN+rVV10 is usually too narrow, so it needn't be nearer the real one than the gap without."], "structure": {"cell": {"a": 3.962, "c": 5.141}, "sites": [["Tl", "1a", 0, 0, 0], ["In", "1b", 0.5, 0.5, 0.4302], ["F", "2c", 0.5, 0, 0.6601]], "relaxed_in": "r²SCAN+rVV10", "starting_structure": "a calculated one from the Alexandria database"}, "values": {"filled_shells": {"Tl 6s": {"electrons_per_atom": 1.7, "centre_eV": -4.92, "lower_mark_eV": -7.4, "upper_mark_eV": -1.6}, "Tl 6p": {"electrons_per_atom": 0.8, "centre_eV": -3.92, "lower_mark_eV": -6.9, "upper_mark_eV": -1.2}, "In 5s": {"electrons_per_atom": 1.3, "centre_eV": -3.31, "lower_mark_eV": -7.6, "upper_mark_eV": -0.9}, "In 5p": {"electrons_per_atom": 0.8, "centre_eV": -4.69, "lower_mark_eV": -7.2, "upper_mark_eV": -1.3}, "F 2p": {"electrons_per_atom": 5.6, "centre_eV": -5.57, "lower_mark_eV": -7.2, "upper_mark_eV": -4.1}}, "shares_within_0.3_eV_of_the_valence_band_top_percent": {"In 5s": 44, "Tl 6s": 26, "F 2p": 22, "Tl 6p": 4, "In 5p": 2, "the rest": 2}, "shares_within_0.3_eV_of_the_conduction_band_bottom_percent": {"Tl 6p": 56, "In 5p": 31, "Tl 6s": 1, "F 2p": 1, "In 5s": 1, "the rest": 10}, "shares_of_the_highest_filled_state_percent": {"In 5s": 48, "Tl 6s": 26, "F 2p": 23, "Tl 6p": 1, "In 5p": 1, "the rest": 1}, "shares_of_the_lowest_empty_state_percent": {"Tl 6p": 57, "In 5p": 32, "the rest": 11}}, "ground_state": {"method": "r²SCAN+rVV10", "program": "our DFT code", "energy_above_hull_meV_per_atom": 44, "magnetic_order": "none"}, "run_times": {"this_property": ["Our DFT code, r²SCAN+rVV10 single point with density of states (4 atoms, 384 k-points, 2,156-point k-mesh for the density of states): 35 s on 4 vCPUs (Intel Xeon)."]}}